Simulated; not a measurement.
{"formula": "La2Ni3AuAs4", "space_group": "P-4m2", "property": "Bader charges", "method": {"name": "r²SCAN, with Bader's analysis of the density", "program": "our DFT code", "known_error": "In our tests on over 100 crystals, our DFT code's and VASP's mean charges of an element differed by 0.01 e in the median, and by about 0.3 e at most, in perchlorates, where our DFT code's match a calculation with all the electrons."}, "notes": ["Sites are numbered by element in the order of the structure's list, and are given only where an element's atoms differ by 0.05 e or more.", "A Bader charge is not an oxidation state: in a salt it's usually smaller, and in an alloy it also counts how the atoms share the space.", "Our own script averages the atoms' charges, and gives any maximum of the density on a bond between two like atoms of a non-metal or metalloid to those atoms.", "Electrons between the atoms, as in an electride, count as an atom's unless the density has a maximum there.", "The values leave out spin–orbit coupling."], "structure": {"cell": {"a": 4.335, "c": 9.622}, "sites": [["La", "2g", 0, 0.5, 0.2562], ["Ni", "1a", 0, 0, 0], ["Ni", "2g", 0, 0.5, 0.6069], ["Au", "1b", 0.5, 0.5, 0], ["As", "1c", 0.5, 0.5, 0.5], ["As", "1d", 0, 0, 0.5], ["As", "2g", 0, 0.5, 0.855]], "relaxed_in": "r²SCAN", "starting_structure": "a calculated one from the Alexandria database"}, "values": {"mean_charges_e": {"La": 1.6, "Ni": -0.09, "Au": -0.55, "As": -0.59}, "charges_of_unlike_sites_e": {"Ni1": -0.02, "Ni2": -0.13, "As1": -0.55, "As2": -0.54, "As3": -0.64}, "mean_basin_volumes_Å3": {"La": 20.7, "Ni": 13.4, "Au": 20.6, "As": 19.6}}, "ground_state": {"method": "r²SCAN", "program": "our DFT code", "energy_above_hull_meV_per_atom": 43, "magnetic_order": "none"}, "run_times": {"this_property": ["Our DFT code, r²SCAN single point with Bader charges (10 atoms, 486 k-points): 54 s on 4 vCPUs (AMD EPYC)."]}}